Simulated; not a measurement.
{"formula": "La12Co6Pt", "space_group": "Im-3", "property": "relaxed structure and formation energy", "method": {"name": "r²SCAN", "program": "dft", "known_error": "On magnetic metals in our tests, it missed measured formation enthalpies by 0.08 eV per atom and volumes by 2% on average. Its competing phases and elements may have used any of our builds. Put on one zero, their energies agreed within 0.13 meV per atom in nine of ten, but about one magnetic run in fifty ended in another state."}, "notes": ["A learned potential took the relaxation's first steps, and DFT finished it. No distortion of lower symmetry was looked for, except any that an order of spins or orbitals brings, so the crystal may be unstable against one.", "The values with spin–orbit coupling rest on a further run, with no atom moved and the spins started along c. All the others leave it out.", "The hull is built from a list of measured and predicted phases of these elements, in the same method. Most of those were relaxed by a learned potential and then loosely by DFT, which in a few left the potential's cell as it was.", "In our tests the cohesive energies of 22 transition metals missed by 0.4 eV per atom on average, and a compound carries its elements' errors in proportion.", "The states at the Fermi level are averaged over about 0.1 eV.", "The formation energy is relative to double hcp La, ferromagnetic fcc Co (lower in r²SCAN than its usual form) and fcc Pt.", "Our list of phases has no other structure of this formula, so none was compared.", "r²SCAN puts the magnetic metals Cr, Fe and Co too low in energy beside many of their compounds, so one that has been made can seem unstable, most of all where that element is among its competing phases. In our tests, the formation energies of CoSb, Co₂P, Zr₂Co, HfCo₂, FeGe, FeSi and Cr₃Si lay about 0.1 to 0.2 eV per atom above measured ones, but those of Pt's alloys with Cr or Fe (CrPt₃, FePt, FePt₃ and Fe₃Pt) lay about as far below.", "A non-collinear magnetic order, of which none was calculated, may be lower.", "r²SCAN can give a metal moments that are too large, or that the real one lacks, and can choose the wrong order."], "caution": "Some of these results are doubtful; see the notes after them.", "structure": {"cell": {"a": 10.034}, "sites": [["La", "24g", 0, 0.1891, 0.3029], ["Co", "12e", 0.1128, 0, 0.5], ["Pt", "2a", 0, 0, 0]], "relaxed_in": "r²SCAN", "before_relaxation": {"source": "a guess, made by putting other elements into a known structure and scaling its cell", "space_group": "Im-3", "cell": {"a": 9.99}, "sites": [["La", "24g", 0, 0.1942, 0.3002], ["Co", "12e", 0.1131, 0, 0.5], ["Pt", "2a", 0, 0, 0]]}}, "values": {"formation_energy_eV_per_atom": -0.077, "energy_above_hull_meV_per_atom": 122, "cohesive_energy_eV_per_atom": 4.35, "band_gap_eV": 0.0, "states_at_fermi_level_per_eV_per_atom": 0.88, "unenhanced_sommerfeld_coefficient_mJ_per_K2_per_mol_of_atoms": 2.08, "density_g_per_cm3": 7.28, "volume_Å3_per_atom": 26.59, "magnetic_order": "antiferromagnetic", "kind_of_order_is_decided_in_this_method": false, "net_moment_μB_per_formula_unit": 0.0, "formation_energy_with_spin_orbit_eV_per_atom": -0.076, "band_gap_with_spin_orbit_eV": 0.0, "states_at_fermi_level_with_spin_orbit_per_eV_per_atom": 0.87, "dimensions_of_bonding": 3, "is_polar": false, "nearest_neighbours_Å": {"Co–Co": 2.26, "La–Co": 2.8, "La–Pt": 3.58}, "neighbours": {"La": "3 Co (1 at 2.80 and 2 at 2.97 Å), 1 Pt at 3.58 Å and 9 La (4 at 3.69, 4 at 3.76 and 1 at 3.80 Å) [1 more Co at 3.66 Å]", "Co": "1 Co at 2.26 Å and 6 La (2 at 2.80 and 4 at 2.97 Å)", "Pt": "12 La at 3.58 Å [icosahedron]"}, "lowest_mixture_of_other_formulas": [{"formula": "LaCo", "space_group": "P6_3/mmc", "share_of_atoms": 0.503, "formation_energy_eV_per_atom": -0.07, "structure_is_from": "our own calculations"}, {"formula": "La4Co", "space_group": "I4_1/amd", "share_of_atoms": 0.322, "formation_energy_eV_per_atom": -0.05, "structure_is_from": "Alexandria"}, {"formula": "La7Pt3", "space_group": "P6_3mc", "share_of_atoms": 0.175, "formation_energy_eV_per_atom": -0.844, "structure_is_from": "the Materials Project"}], "energy_above_that_mixture_meV_per_atom": 122}, "notes_on_the_results": {"notes": ["The magnetic order is undecided, since the lowest states are too close to rank with confidence.", "In its magnetic order, a distortion strains the crystal by up to 0.6% and shifts atoms by up to 0.06 Å, which is averaged out in the structure that is given."]}, "run_times": {"relaxation_and_ground_state": ["The learned potential PET-OMat, first guess at the structure, which DFT may not use (19 atoms): 8 s on 4 vCPUs (Intel Xeon).", "r²SCAN single point, 2 runs (19 atoms): 32 s (5×5×5 k-mesh, light settings) and 38 s (3×3×3 k-mesh, spin-polarised) on 4 vCPUs (Intel Xeon).", "r²SCAN single point, 15 runs (spin-polarised): from 9 s (19 atoms, 128 k-points, light settings) to 2.3 min (38 atoms, 108 k-points) on 16 vCPUs, summing to 14 min.", "r²SCAN relaxation, 2 runs (spin-polarised): 34 s (19 atoms, 5×5×5 k-mesh, 5 steps) and 2.1 min (38 atoms, 108 k-points, 6 steps) on 16 vCPUs.", "r²SCAN single point, 3 runs (spin-polarised, light settings): from 93 s to 3.7 min (both of those: 19 atoms, 5×5×5 k-mesh) on 16 vCPUs, summing to 7.0 min.", "r²SCAN single point with band energies (38 atoms, 108 k-points, bands at 72 k-points, spin-polarised): 2.5 min on 16 vCPUs (AMD EPYC).", "r²SCAN single point with density of states (38 atoms, 3×3×3 k-mesh, 6×6×6 k-mesh for the density of states, spin-polarised): 64 s on 16 vCPUs (AMD EPYC).", "r²SCAN+SOC single point with density of states (38 atoms, 3×3×3 k-mesh, 6×6×6 k-mesh for the density of states): 10 min on 16 vCPUs (AMD EPYC).", "Together these used 10 vCPU-hours."]}}